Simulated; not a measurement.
{"formula": "PdIn", "space_group": "Pm-3m", "property": "sound speeds, the Debye temperature, and rough estimates of the thermal conductivity", "method": {"name": "Christoffel's equation for sound, starting from the crystal as relaxed in SCAN", "program": "VASP 6.6.1", "run_in": "SCAN", "by_quantity": ["Debye temperature, longitudinal speed of sound, transverse speed of sound: SCAN, from the elastic constants"], "in_general": "The elastic constants, from strained cells in the ground state's own method, give the speeds and the Debye temperature. Cahill's model gives the conductivity of a glass, and Slack's formula a rough one for the crystal, with no scattering calculated and the anharmonicity guessed from Poisson's ratio. In our test on 51 measured crystals, with r²SCAN's elastic constants, Slack's was typically off by a factor of 2.6, either way. The ground state's own program gives the stresses. Our own scripts fit the elastic constants to them, and apply the published formulas."}, "structure": {"cell": {"a": 3.255}, "sites": [["Pd", "1a", 0, 0, 0], ["In", "1b", 0.5, 0.5, 0.5]], "relaxed_in": "SCAN", "starting_structure": "a calculated one from the Materials Project"}, "values": {"longitudinal_sound_speed_of_a_polycrystal_in_km/s": 4.19, "shear_sound_speed_of_a_polycrystal_in_km/s": 1.8, "Debye_mean_of_the_sound_speeds_in_km/s": 1.99, "highest_sound_speed_in_any_direction_in_km/s": 4.54, "lowest_sound_speed_in_any_direction_in_km/s": 1.21, "acoustic_impedance_of_a_polycrystal_in_MRayl": 44.7, "Debye_temperature_from_the_elastic_constants_in_K": 229, "least_lattice_thermal_conductivity_at_300_K_by_Cahill's_model_in_W/(m_K)": 0.61, "lattice_thermal_conductivity_at_300_K_by_Slack's_formula_in_W/(m_K)": null}, "notes_on_the_results": {"notes": ["Sound, from the elastic constants by VASP's SCAN: in a polycrystal 4.19 km/s lengthwise and 1.80 in shear, from a bulk modulus of 141 GPa, a shear modulus of 34.6 GPa and a density of 10.65 g/cm³. Its acoustic impedance is 44.7 MRayl.", "The three waves' speeds in km/s are 3.90, 2.35 and 2.35 along a. Over all directions they range from 1.21 to 4.54.", "Debye temperature: 229 K, from a mean speed of 1.99 km/s, which is over the single crystal's directions and weights the slowest waves most.", "Cahill's model gives 0.61 W/(m K) at 300 K for the conductivity that its lattice would have as a glass, which is roughly the least that it could have.", "In SCAN it is a metal, whose electrons carry and scatter heat, so Slack's estimate is left out."]}, "run_times": {"this_calculation": ["The learned potential PET-OMat, finite-difference Hessian to precondition DFT's relaxation, 2 runs (2 atoms): 1 s each on 4 vCPUs (AMD EPYC).", "VASP, SCAN relaxation in a fixed cell for the elastic constants (2 atoms, 25×25×25 k-mesh, 1 step): 3.6 min on 32 vCPUs (Intel Xeon).", "VASP, SCAN relaxation in a fixed cell for the elastic constants (2 atoms, 25×25×25 k-mesh, 1 step): 6.7 min on 16 vCPUs (AMD EPYC).", "Together these used 3.7 vCPU-hours."]}}